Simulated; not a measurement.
{"formula": "NaMgAuTe2", "space_group": "P2/c", "property": "band gap", "method": {"name": "HSE06, without phonons or spin–orbit coupling, but for the values that name the coupling", "program": "dft", "known_error": "In our tests on 150 semiconductors to which it gave 1 to 4 eV, HSE06 missed the measured gap by 0.3 eV on average, and was up to about 1 eV too narrow in ionic ones."}, "notes": ["HSE06's band edges were sought on its k-mesh, at points where the ground state's bands lie at or near their edges, and where its own levels pointed to a narrower gap. So a place that symmetry doesn't fix is usually taken from those bands, and is only rough.", "The change that spin–orbit coupling makes to the gap is from HSE06 made self-consistent with it.", "In our tests on 16 gaps under 4 eV, HSE06 with the coupling was 0.2 eV narrower than measured on average, and it can be 1 eV narrower in an ionic crystal.", "Coordinates of k are in the reciprocal axes of the conventional cell."], "values": {"band_gap_eV": 1.83, "gap_type": "indirect", "valence_top_at": "zone-boundary point k = (0.5, 0, 0)", "conduction_bottom_at": "near k = (0.14, 0, −0.03)", "least_direct_gap_eV": 2.01, "least_direct_gap_at": "near k = (0.2, 0, 0)", "band_gap_with_spin_orbit_eV": 1.7, "least_direct_gap_with_spin_orbit_eV": 1.88}, "structure": {"cell": {"a": 7.381, "b": 5.204, "c": 7.633, "beta": 101.44}, "sites": [["Na", "2e", 0, 0.3556, 0.25], ["Mg", "2f", 0.5, 0.9721, 0.25], ["Au", "2b", 0.5, 0.5, 0], ["Te", "4g", 0.2295, 0.1759, 0.9633]], "relaxed_in": "r²SCAN+rVV10", "starting_structure": "a calculated one from the Alexandria database"}, "ground_state": {"method": "r²SCAN+rVV10", "program": "dft", "energy_above_hull_meV_per_atom": 47, "band_gap_eV": 1.51, "band_gap_with_spin_orbit_eV": 1.38, "magnetic_order": "none"}, "run_times": {"this_property": ["HSE06 single point with band energies, 2 runs (10 atoms): 24 s (18 k-points, bands at 3 k-points) and 30 s (45 k-points, bands at 7 k-points) on 16 vCPUs (Intel Xeon).", "HSE06+SOC single point with band energies (10 atoms, 18 k-points, bands at 3 k-points): 1.7 min on 16 vCPUs (Intel Xeon).", "Together these used 41 vCPU-minutes."]}}